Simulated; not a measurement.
{"formula": "CsMnScSe3", "space_group": "Cmcm", "property": "altermagnetism and spin splitting", "method": {"name": "r²SCAN+rVV10", "program": "dft", "known_error": "Its classing of a given order agreed with a second analysis for all 137 antiferromagnets in our tests, so it is as sure as the calculated order and structure."}, "notes": ["In the calculated order, spins are opposed in all of the Mn–Mn pairs at 4.00 Å and in none at 5.44 Å. The real crystal's pattern can be another.", "The remaining notes are on the crystal's structure and ground state.", "Without a U, the gap in r²SCAN+rVV10 of a compound with moments on an open d shell can be several times too narrow.", "r²SCAN+rVV10 can choose the wrong magnetic order, or give one to a crystal that really has none."], "values": {"is_altermagnet": false, "largest_spin_moment_within_a_sphere_μB": 4.05}, "structure": {"cell": {"a": 4.002, "b": 15.861, "c": 10.575}, "sites": [["Cs", "4c", 0, 0.2581, 0.25], ["Mn", "4c", 0, 0.5398, 0.25], ["Sc", "4a", 0, 0, 0], ["Se", "4c", 0, 0.9457, 0.25], ["Se", "8f", 0, 0.3855, 0.5465]], "relaxed_in": "r²SCAN+rVV10", "starting_structure": "a calculated one, made by putting other elements into a structure from the Materials Project or the Crystallography Open Database and relaxing it with the learned potential PET-OMat"}, "ground_state": {"method": "r²SCAN+rVV10", "program": "dft", "energy_above_hull_meV_per_atom": 10, "magnetic_order": "antiferromagnetic"}, "notes_on_the_results": {"notes": ["It isn't an altermagnet, since a translation takes one spin's atoms to the other's, which makes the two spins' bands the same at every k-point. None of the orders that were searched is one."]}}